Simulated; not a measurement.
{"formula": "V5CrGe2", "space_group": "P-4m2", "property": "Bader charges", "method": {"name": "r²SCAN, with Bader's analysis of the density", "program": "our DFT code", "known_error": "In our tests on over 100 crystals, our DFT code's and VASP's mean charges of an element differed by 0.01 e in the median, and by about 0.3 e at most, in perchlorates, where our DFT code's match a calculation with all the electrons."}, "notes": ["Sites are numbered by element in the order of the structure's list, and are given only where an element's atoms differ by 0.05 e or more.", "A Bader charge is not an oxidation state: in a salt it's usually smaller, and in an alloy it also counts how the atoms share the space.", "Our own script averages the atoms' charges, and gives any maximum of the density on a bond between two like atoms of a non-metal or metalloid to those atoms.", "Electrons between the atoms, as in an electride, count as an atom's unless the density has a maximum there.", "The remaining notes are on the crystal's structure and ground state.", "r²SCAN puts the magnetic metals Cr, Fe and Co too low in energy beside many of their compounds, so one that has been made can seem unstable, most of all where that element is among its competing phases.", "r²SCAN can give a metal moments that are too large, or that the real one lacks, and can choose the wrong order."], "values": {"mean_charges_e": {"V": 0.53, "Cr": 0.03, "Ge": -1.34}, "charges_of_unlike_sites_e": {"V1": 0.59, "V2": 0.51}, "mean_basin_volumes_Å3": {"V": 11.3, "Cr": 12.7, "Ge": 17.7}}, "structure": {"cell": {"a": 4.718, "c": 4.708}, "sites": [["V", "1a", 0, 0, 0], ["V", "4k", 0.253, 0.5, 0.2497], ["Cr", "1d", 0, 0, 0.5], ["Ge", "2g", 0, 0.5, 0.7508]], "relaxed_in": "r²SCAN", "starting_structure": "a calculated one from the Open Quantum Materials Database"}, "ground_state": {"method": "r²SCAN", "program": "our DFT code", "energy_above_hull_meV_per_atom": 8, "magnetic_order": "antiferromagnetic"}, "run_times": {"this_property": ["Our DFT code, r²SCAN single point with Bader charges (16 atoms, 432 k-points, spin-polarised): 65 s on 16 vCPUs (AMD EPYC)."]}}